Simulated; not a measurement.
{"formula": "ZnInGaO4", "space_group": "R3m", "property": "point defect", "of": {"defect": "Br on O's site", "site": ["O", "3a", 0, 0, 0.3553]}, "method": {"name": "HSE06 supercell at one k-point, with the atoms relaxed from where r²SCAN left them after a search in PBEsol, and corrected for its size, with r²SCAN's changes of energy in a larger supercell of 175 atoms", "program": "VASP 6.6.1, with our DFT code for the band gap and the permittivities, and pydefect 0.10.1 for the correction", "known_error": "This sort of defect wasn't checked systematically, but donors' levels deeper than 0.1 eV were 0.3 eV from measured ones on average, and anion vacancies' 0.5 eV; those tests had no larger supercell and no relaxation in the hybrid. This method failed a later check on impurities of many sorts, though it would have passed without the cases in Ge. It missed 11 of 52 measured levels, and we allowed at most a fifth. With each missed one put at a band edge, it was off by 17% of the gap on average, and a guess of mid-gap by 24%. That leaves out 54 more, which it hadn't settled or hadn't been run for. Of the 33 in hosts other than Ge it missed 2, and was off by 9%, against that guess's 24%."}, "notes": ["Only the nearest neighbours are listed, so longer bonds may be left out. An element's sites are numbered in the order in which the structure lists them.", "The remaining notes are on the crystal's structure and ground state.", "The gap of an oxide of Zn, Cd, In or tetravalent Sn in r²SCAN is often half the real one."], "caution": "Some of these results are doubtful; see the notes after them.", "structure": {"cell": {"a": 3.311, "c": 25.764}, "sites": [["Zn", "3a", 0, 0, 0], ["In", "3a", 0, 0, 0.2157], ["Ga", "3a", 0, 0, 0.4316], ["O", "3a", 0, 0, 0.0977], ["O", "3a", 0, 0, 0.3553], ["O", "3a", 0, 0, 0.5074], ["O", "3a", 0, 0, 0.9235]], "relaxed_in": "r²SCAN", "starting_structure": "a calculated one from the Materials Project"}, "values": {"host_band_gap_eV": 3.03, "stable_charges": [1, 0], "further_charges_may_be_stable": true, "transition_levels": [{"charges": "+1/0", "above_valence_band_eV": 3.0, "below_conduction_band_eV": 0.03, "kind": "shallow donor"}]}, "ground_state": {"method": "r²SCAN", "program": "our DFT code", "energy_above_hull_meV_per_atom": 22, "magnetic_order": "none"}, "notes_on_the_results": {"notes": ["Charges from +1 to −1 were calculated, in a supercell of 63 atoms whose images lie 9.9 Å apart. There, at one mean-value k-point, away from Γ, VASP relaxed 30 defect structures with PBEsol, and then, with r²SCAN, the best at each charge that the defect held. A relaxation stops, often at its first step in the second functional, once it is predicted to gain under 4 meV more in the first or 8 meV in the second, and that gain is counted. One that runs out of steps may have up to 50 meV left. The size correction (after Kumagai and Oba) uses a static permittivity of 9.4 to 13.0 by axis. Each of three sites of O had its own search through the charges. The numbers here are for the site O2, on which the defect costs least in r²SCAN, to within 0.05 eV, at a charge of +1. Of the four sites that O has, only three were calculated.", "VASP then relaxed the perfect cell and two of the defect's structures in HSE06, on the same lattice. The perfect cell's atoms moved by up to 0.02 Å, which gained 0.02 eV, and the defect's structures were given the same moves beforehand. The valence-band top is the perfect cell's highest level, moved by r²SCAN's step from its k-point to the true top. The gap of 3.03 eV is HSE06's by our DFT code on r²SCAN's structure, plus the 0.02 eV by which relaxing widened it at the cell's k-point.", "With r²SCAN, VASP also relaxed the states that are stable or nearly so in a larger supercell, of 175 atoms whose images lie 12.8 Å apart, and corrected them likewise. That changed their energies by −0.22 eV at +1. HSE06 wasn't run in that cell, and its energies at those charges are given the same changes.", "As the Fermi level rises through the gap, the defect's charge goes from +1 to 0. (+1/0) is shallow: no deeper state of its electron was found, and a hydrogen-like model with a calculated band mass of 0.23 free-electron masses binds it by roughly 0.029 eV. No negative state was found to be stable in the gap.", "Counting from the valence-band top, the study from r²SCAN's energies, in HSE06's gap of 3.01 eV on r²SCAN's structure, has (+1/0) shallow, about 0.029 eV from the conduction-band bottom by a hydrogen-like model.", "At a charge of +1, it has 3 Zn at 2.40 Å and 1 Ga at 2.53 Å, where O had 1 Ga at 1.97 Å and 3 Zn at 2.00 Å, and lies 0.3 Å off the site.", "In HSE06 some of the charge is in a band at a charge of 0, so that state is left out.", "The defect's own relaxation in HSE06 gained 0.02 eV at +1.", "At a charge of −1 the extra electrons spread widely from each of the search's usual starting structures that settled in PBEsol, whose conduction band lies too low. So four distorted starting structures were relaxed again at a k-point where that band lies 1.12 eV higher. None gave a settled structure with those electrons localised in the gap. A DX centre isn't ruled out.", "The levels on the other sites are only for information, and are from r²SCAN's energies in the first supercell, counted from HSE06's valence-band top. On O4 it costs 0.64 eV more in mid-gap, and has (+1/0) shallow, about 0.029 eV from the conduction-band bottom by a hydrogen-like model. On O1 it costs 3.07 eV more in mid-gap, and has (+1/0) shallow, about 0.029 eV from the conduction-band bottom by a hydrogen-like model.", "These further numbers aren't settled. A state at a charge of 0 isn't counted, since some of the charge is in a band. If it is counted, then by HSE06's own states, at +1 and 0, (+1/0) lies 0.84 eV inside the conduction band. The energy of so spread an electron depends on the cell. At its one k-point, the perfect crystal's lowest empty level lies 0.98 eV above the conduction-band bottom, and the electron gains up to 0.18 eV by exchange with itself.", "A shallow level's depth isn't the hybrid's own, since the model takes its mass and permittivity from the study in r²SCAN. HSE06 often makes so wide a gap too narrow, by a few tenths of an eV or, in the widest, by over 2 eV, so levels may lie further from one edge or both than is given, and one just inside the true gap may be missed.", "The functionals r²SCAN, HSE06 and DD-RSH-CAM agree that this defect can turn positive (a donor level), and that it is stable at a charge of +1 and 0. A level counts here however deep it is, and needn't dope the crystal. Further charges may be stable in each. The one level that can be compared is (+1/0): r²SCAN, HSE06 and DD-RSH-CAM make it shallow by the same hydrogen-like model, and differ by under 1% of the gap. These results aren't independent: each hybrid starts from r²SCAN's structures and spins and tries no other charge, and r²SCAN takes HSE06's band edges."]}, "run_times": {"this_property": ["Our DFT code, r²SCAN single point (7 atoms, 121 k-points): 4 s on 4 vCPUs (AMD EPYC).", "Our DFT code, HSE06 single point with band energies (7 atoms, 121 k-points, bands at 3 k-points): 31 s on 16 vCPUs (AMD EPYC).", "Our DFT code, r²SCAN single point with band energies (7 atoms, 432 k-points, bands at 4 k-points): 5 s on 4 vCPUs (AMD EPYC).", "Our DFT code, r²SCAN DFPT Γ-point phonons, permittivity and Born charges with their ground state (7 atoms, 256 k-points, further k-points of its own for the field's response): 15 s on 16 vCPUs (AMD EPYC).", "pydefect, finite-size charge corrections, 29 runs: 2 to 3 s each on 4 vCPUs (AMD EPYC), summing to 70 s.", "Its runs, timed or not, include those on the perfect crystal, and the semilocal search for the defect's structures."]}}